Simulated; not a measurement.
{"formula": "Ba2CuWO6", "space_group": "I4/mmm", "property": "refractive index and optical absorption", "method": {"name": "r²SCAN by independent particles, moved to HSE06's gap, without excitons, local fields, phonons or spin–orbit coupling", "program": "dft", "known_error": "We have no test on magnets, and in our tests on 54 other crystals with direct gaps over 1.2 eV, it missed the refractive index measured below the gap by 3% on average."}, "notes": ["The onsets share the error of HSE06's gap. In our tests on nine magnetic oxides of copper, HSE06's gap was always wider than the measured one, by 1.4 eV on average.", "The remaining notes are on the crystal's structure and ground state.", "A measured crystal that otherwise matches it is reported with a distortion to a lower symmetry, which the calculated one lacks.", "r²SCAN can choose the wrong magnetic order, or give one to a crystal that really has none."], "caution": "Some of these results are doubtful; see the notes after them.", "values": {"refractive_index_at_long_wavelengths": 2.14, "electronic_permittivity": 4.57, "refractive_index_at_589_nm": 2.2, "refractive_index_at_589_nm_by_polarisation": {"across c": 2.27, "along c": 2.06}, "birefringence_at_long_wavelengths": 0.17, "birefringence_at_589_nm": 0.214, "abbe_number": 23, "onset_of_direct_absorption_at_1_per_μm_eV": 3.81, "onset_above_band_gap_eV": 0.11, "onset_of_direct_absorption_at_10_per_μm_eV": 4.19, "direct_absorption_at_589_nm_per_μm": 0, "efficiency_of_an_ideal_solar_cell_0.5_μm_thick_by_direct_absorption_percent": 0.2}, "structure": {"cell": {"a": 5.543, "c": 8.779}, "sites": [["Ba", "4d", 0, 0.5, 0.25], ["Cu", "2a", 0, 0, 0], ["W", "2b", 0, 0, 0.5], ["O", "4e", 0, 0, 0.2821], ["O", "8h", 0.2536, 0.2536, 0]], "relaxed_in": "r²SCAN", "starting_structure": "a calculated one from the Materials Project"}, "ground_state": {"method": "r²SCAN", "program": "dft", "energy_above_hull_meV_per_atom": 12, "magnetic_order": "antiferromagnetic"}, "notes_on_the_results": {"notes": ["Every transition is moved up by 2.39 eV, which makes the least direct gap 3.81 eV, as in HSE06. The band gap in HSE06 is 3.70 eV, and without phonons nothing is absorbed between the two.", "The transition across r²SCAN's least direct gap is weak: its Kane energy 2|p|²/m is 0.01 eV, as a mean over polarisations (0.01 across c and 0.00 along c). The first transition at that point whose mean Kane energy is 1 eV or more lies 2.58 eV higher.", "The polarisations' onsets lie close together: their spread, from where one reaches 1 per μm to where all do, is 0.03 eV.", "Up to 11 eV, the mean ε₂, smoothed, has peaks of 6.4 at 4.4 eV and 9.2 at 7.4 eV.", "The shift exceeds the gap that it corrects, so the strength of the absorption near the edge is uncertain. Where that absorption is strong, the index is uncertain too, even at long wavelengths. In a magnet one shift for all transitions is crude, and those within an ion's own shell, which colour many such crystals, are missing. If p, d or f levels of W form a band edge, spin–orbit coupling mixes them, which can brighten a weak or forbidden transition, though not one that parity forbids.", "The order of its spins splits polarisations that the given structure makes alike, so the spread of the onsets is unsure, and the birefringence may owe something to that order.", "The remaining notes are on the crystal's structure and ground state.", "Without a U, the gap in r²SCAN of a compound with moments on an open d shell can be several times too narrow."]}, "run_times": {"this_property": ["HSE06 single point with band energies (20 atoms, 30 k-points, bands at 5 k-points, spin-polarised): 4.8 min on 16 vCPUs (Intel Xeon).", "r²SCAN single point with independent-particle optics, 2 runs (20 atoms, 192 k-points, spin-polarised): 28 s (1 k-point for the optics, 56 empty bands) and 10 min (89 empty bands) on 16 vCPUs (AMD EPYC).", "Together these used 4.2 vCPU-hours."]}}